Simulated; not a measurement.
{"title": "H• breaking the C–C back bond of (*C)₂CH₂, on diamond(100)-(2×1), with one H on each dimer atom (after 1 H₂)", "sort": "a radical's attack on a back bond", "process": "chemical etching, by neutral molecules or atoms in a vacuum, with no ions, light or solvent", "equation": "(*C)₂CH₂ + H(g) → (*C)CH₃ + *C•", "notation": "A star marks an atom that is bound to the rest of the solid, a dot a dangling bond, and (g) one molecule or atom in the gas.", "surface": "diamond(100)-(2×1), with one H on each dimer atom. The surface had already been through (*C)₂(*CH)CH + H₂(g) → (*C)₂CH₂ + *CH₂. Each earlier step gave the lowest such product that a search found, whatever its barrier.", "molecules": ["H, hydrogen atom"], "series": [{"series": "A radical breaks one of a surface atom's bonds (the etchant: H; the atom's end groups: H₂; the atom's bonds to the solid: 2; the atom that the radical attacks: the reacting one; the earlier steps: 1 × H₂; the kind of bond: one to the solid)", "what_changes": "the surface and its site, and where an atom has unlike bonds the one that breaks", "here": "diamond(100)-(2×1), with one H on each dimer atom; site 1; (*C)₂CH₂; bond to *C (a back bond)"}, {"series": "A radical breaks one of a surface atom's bonds (the etchant: H; the surface: diamond(100)-(2×1), with one H on each dimer atom; the site: 1; the atom's end groups at first: H; the atom that the radical attacks: the reacting one; the kind of bond: one to the solid; the earlier steps' gas: H₂)", "what_changes": "the number of earlier steps on that atom, and where an atom has unlike bonds the one that breaks", "here": "1, (*C)₂CH₂, bond to *C (a back bond)"}], "method": {"slab": "The slab was cut from the bulk crystal, with 8 atomic layers and a back of H-ended dimers. The lowest 3 layers and their H are held. For this record DFT relaxed all but the 64 held atoms of the slab's 162 (C₁₂₈H₃₄), in a periodic cell of 10.06 by 10.06 Å at 90° (1.01 nm²) that is 22.5 Å high.", "dft": "Plane-wave PAW DFT, with a cutoff of 510 eV (around which the plane waves fade out), a 2×2 mesh of k-points shifted from Γ by 0.5 and 0.5 of a step, Gaussian smearing of 0.01 eV and a dipole correction. Each gas is one molecule in a box, at the same cutoff. Structures were converged on r²SCAN+rVV10's own forces, to 0.03 eV/Å unless a doubt says otherwise, by our optimiser, in which a learned potential only chooses the next point. Each energy is then a single point with a search for lower electronic states, magnetic ones included. The values in HSE06-D3(BJ), rev-vdW-DF2, RPBE and ωB97M-V are such single points on r²SCAN+rVV10's structures, and not those methods' own minima or saddles. RPBE has no dispersion term, so can put a state that dispersion binds, as it does a large adsorbed molecule, far too high.", "search": "Paths were searched with the potential PET-MAD (PET-MAD-S 1.6, learned from r²SCAN without spin), with D3(BJ) added. From 2 choices of reacting atoms it relaxed 80 poses with the bonds half made, tried to climb from 4 of them to saddles, and drove the bonds from 26 other starts, and found 0 paths. One of the lowest paths was then tried in DFT. Each saddle has a negative curvature in DFT, and was followed down on both sides. A lower path, or another reaction altogether, may exist. Any barrier between the gas and the path's start wasn't searched for in DFT. Beside those counts, a second search from 23 new starts, with another learned potential, offered DFT one further path. The path that is given came from it. Paths that begin after some other reaction were refused. The lowest product was also sought by a second search, from new starts. Products with no other broken bond were also sought from every side of the bond. In a further try DFT led the etchant to the bond along 5 open lines, which PET-MAD had helped to choose. On a line, one of the etchant's atoms was held near points 0.2 Å apart while the rest relaxed roughly, and was then let go. Saddles were sought freely from the humps of any line that ended as asked. Of 5 starts, 5 gave the step's new bonds with no other change, and none took the etchant to another atom or bond. That gave no sound path that is over 0.1 eV lower.", "clusters": "A value “on a cluster” is the slab's in ωB97M-V, plus the named method's less ωB97M-V's on C6H15, which is cut from each structure around the reacting atoms, with H on its 11 cut bonds. A gas is its own cluster. Those runs are the DFT code's, all-electron and scalar-relativistic, with the functionals in x2c-TZVPPall with added diffuse functions, and with no counterpoise correction. CCSD(T) is on restricted Hartree–Fock orbitals, with a frozen core and frozen natural orbitals, in x2c-TZVPPall, and MP2 adds the step to x2c-QZVPPall with diffuse functions, without extrapolating. Whatever the cluster leaves out, such as most of a molecule's binding by dispersion, stays the hybrid's. As a test of the cut, the change from r²SCAN+rVV10 to ωB97M-V in the barrier differs by 0.05 eV between cluster and slab, or 4% of that value.", "zero_point_terms": "They are harmonic, from the vibrations of 10 atoms at and around the reacting bonds, with all the others held.", "warnings": "The optimiser's points go through the program's interface for dynamics, which can warn of a trajectory's energy whenever the search jumps to an unrelated structure. A real change of electronic state at a given structure shows against its single point, and is then listed as a doubt."}, "known_errors": ["For five abstractions of H from silanes and germane by H or Br atoms in the gas, whose measured activation energies are 0.03 to 0.22 eV, r²SCAN+rVV10 and HSE06-D3(BJ) gave no barrier, and CCSD(T) on r²SCAN+rVV10's paths was 67% too low, so all missed our mark. The highest step of one atom's removal didn't predict the measured activation energies of eight whole etches of Si and SiO₂, and missed our mark. Three of those, all by halogens or their atoms, had a stage for which no path to a stable product was found, and the other five were off by 0.8 eV on average (about 80%).", "In a random 44 steps with a whole barrier, a harder search from another seed moved that by a mean 0.04 eV (3%), and lowered no highest saddle by over 0.05 eV, but in two it found only a barrier 0.3 or 0.5 eV (5 or 48%) higher. Of eight with a partial or stray path, it lowered one by 1.05 eV (75% of those barriers' mean). Of 11 with no barrier, it gave a saddle in one. ", "Energies are electronic ones, extrapolated to no smearing, with no zero-point, thermal or entropy terms and no spin–orbit coupling. They hold for this slab and coverage, and the slab's size wasn't varied for this case.", "A surface that earlier steps prepared may not be in its lowest form. ", "An earlier step can leave the site far uphill, by up to 4 eV on diamond and SiC and about 1 eV on H-ended (110) faces of Si and Ge. The next step can relieve that strain, which may then be half or more of its reaction energy.", "A radical's barrier depends on the side from which it comes, and even a harder search can miss the best side. "], "doubts": ["Semilocal DFT spreads an unpaired electron too widely, which usually lowers a radical's barriers, and can remove them."], "reacting_bonds": {"mechanism_searched": "The radical binds to the reacting C atom, and the bond parts. An attack on the bond's other atom is another step.", "site_and_mechanism": "directly", "bonds_to_form": ["C113–H163"], "bonds_to_break": ["C113–C102"]}, "outcome": "One saddle was found on the path.", "values": [{"quantity": "barrier", "definition": "The energy of the saddle less that of the path's start. That minimum lies above the reactants apart in ωB97M-V, so there the rise from the gas is larger.", "eV": {"r²SCAN+rVV10": 1.38, "CCSD(T) on a cluster": 1.64, "HSE06-D3(BJ)": 1.54, "rev-vdW-DF2": 1.3, "RPBE": 1.4, "ωB97M-V": 1.65}, "agreement": "The slab's 4 methods with dispersion span 0.35 eV, or 25% of r²SCAN+rVV10's value.", "zero_point_term_to_add_eV": {"r²SCAN+rVV10": 0.05}}, {"quantity": "saddle's energy from the gas", "definition": "The energy of the saddle less that of the reactants apart. It's negative where the saddle lies below the gas's level.", "eV": {"r²SCAN+rVV10": 1.29, "CCSD(T) on a cluster": 1.64, "HSE06-D3(BJ)": 1.51, "rev-vdW-DF2": 1.2, "RPBE": 1.48, "ωB97M-V": 1.68}, "agreement": "The slab's 4 methods with dispersion agree on the sign, and span 0.48 eV, or 37% of r²SCAN+rVV10's value. RPBE, without dispersion, has the same sign as r²SCAN+rVV10.", "zero_point_term_to_add_eV": {"r²SCAN+rVV10": 0.07}}, {"quantity": "reverse barrier", "definition": "The energy of the saddle less that of the path's end.", "eV": {"r²SCAN+rVV10": 1.43, "CCSD(T) on a cluster": 1.54, "HSE06-D3(BJ)": 1.44, "rev-vdW-DF2": 1.24, "RPBE": 1.34, "ωB97M-V": 1.59}, "agreement": "The slab's 4 methods with dispersion span 0.35 eV, or 24% of r²SCAN+rVV10's value.", "zero_point_term_to_add_eV": {"r²SCAN+rVV10": -0.17}}, {"quantity": "largest rise", "definition": "Each method's own largest rise from one state to a later one, between the reactants and the products, among the states that it calculated. In r²SCAN+rVV10 it's from the path's start to the saddle.", "eV": {"r²SCAN+rVV10": 1.38, "CCSD(T) on a cluster": 1.64, "HSE06-D3(BJ)": 1.54, "rev-vdW-DF2": 1.3, "RPBE": 1.48, "ωB97M-V": 1.68}, "agreement": "The slab's 4 methods with dispersion span 0.38 eV, or 28% of r²SCAN+rVV10's value.", "zero_point_term_to_add_eV": {"r²SCAN+rVV10": 0.05}}, {"quantity": "adsorption energy", "definition": "The energy of the path's start less that of the reactants apart. It's negative where the gas binds, before it reacts. Only places near the reacting sites were searched.", "eV": {"r²SCAN+rVV10": -0.09, "CCSD(T) on a cluster": 0.0, "HSE06-D3(BJ)": -0.03, "rev-vdW-DF2": -0.1, "RPBE": 0.08, "ωB97M-V": 0.03}, "agreement": "The slab's 4 methods with dispersion lie on both sides of zero, and span 0.13 eV. RPBE, without dispersion, has the opposite sign to r²SCAN+rVV10.", "zero_point_term_to_add_eV": {"r²SCAN+rVV10": 0.03}}, {"quantity": "reaction energy", "definition": "The energy of the path's end less that of the reactants apart. It's negative where the step releases energy. The product is the minimum in which this path ends, and may not be the lowest.", "eV": {"r²SCAN+rVV10": -0.14, "CCSD(T) on a cluster": 0.1, "HSE06-D3(BJ)": 0.07, "rev-vdW-DF2": -0.04, "RPBE": 0.14, "ωB97M-V": 0.08}, "agreement": "The slab's 4 methods with dispersion disagree on the sign, and span 0.22 eV, or 157% of r²SCAN+rVV10's value. RPBE, without dispersion, has the opposite sign to r²SCAN+rVV10. CCSD(T) on a cluster has the opposite sign to r²SCAN+rVV10.", "zero_point_term_to_add_eV": {"r²SCAN+rVV10": 0.25}}], "rate_constants": {"about": "log₁₀ of rates in s⁻¹ over one saddle at one site, by harmonic transition-state theory. Each takes its method's energies, and r²SCAN+rVV10's quantum vibrations of the atoms that the zero-point terms cover, with those under 50 cm⁻¹ raised to that. The spread is that of the methods with dispersion. It isn't the whole error, since tunnelling, other paths, anharmonic motion and the other atoms' entropy are left out. None is given where a barrier is too low for the theory, or from a molecule that the method binds by under 3kT. They haven't been checked against measurements, and aren't rates of growth or etching.", "tables": [{"of": "From the gas over the saddle. It's for a free site and an ideal gas at 1 Torr, and holds while adsorbed molecules mostly desorb again. None is given where they would mostly fill the site.", "rates": [{"celsius": 25, "log10_per_second": {"r²SCAN+rVV10": -17.7, "CCSD(T) on a cluster": -23.5, "HSE06-D3(BJ)": -21.4, "rev-vdW-DF2": -16.1, "RPBE": -20.8, "ωB97M-V": -24.2}, "spread_in_decades": 8.1}, {"celsius": 250, "log10_per_second": {"r²SCAN+rVV10": -7.9, "CCSD(T) on a cluster": -11.3, "HSE06-D3(BJ)": -10.1, "rev-vdW-DF2": -7.1, "RPBE": -9.8, "ωB97M-V": -11.7}, "spread_in_decades": 4.6}, {"celsius": 600, "log10_per_second": {"r²SCAN+rVV10": -2.8, "CCSD(T) on a cluster": -4.8, "HSE06-D3(BJ)": -4.1, "rev-vdW-DF2": -2.3, "RPBE": -3.9, "ωB97M-V": -5.0}, "spread_in_decades": 2.7}]}, {"of": "Backwards from the path's end over the saddle.", "rates": [{"celsius": 25, "log10_per_second": {"r²SCAN+rVV10": -8.4, "CCSD(T) on a cluster": -10.4, "HSE06-D3(BJ)": -8.7, "rev-vdW-DF2": -5.4, "RPBE": -6.9, "ωB97M-V": -11.3}, "spread_in_decades": 5.9}, {"celsius": 250, "log10_per_second": {"r²SCAN+rVV10": 0.9, "CCSD(T) on a cluster": -0.2, "HSE06-D3(BJ)": 0.7, "rev-vdW-DF2": 2.6, "RPBE": 1.7, "ωB97M-V": -0.8}, "spread_in_decades": 3.4}, {"celsius": 600, "log10_per_second": {"r²SCAN+rVV10": 5.9, "CCSD(T) on a cluster": 5.2, "HSE06-D3(BJ)": 5.8, "rev-vdW-DF2": 6.9, "RPBE": 6.4, "ωB97M-V": 4.9}, "spread_in_decades": 2.0}]}]}, "notes": ["A separate search over sites and conformers found no product of this equation alone that lies more than 0.05 eV below this path's."], "states": {"about": "All of these are r²SCAN+rVV10's, unless a key names another method. An atom's number is its place in the cell, and a bonded neighbour is any atom within about 1.3 times the sum of the covalent radii, which at a saddle can be a mere contact. Energies count from the surface before the step, with any arriving gas far away. An imaginary wavenumber is from DFT's curvature along a direction that the optimiser's model gave, so its size is a lower limit. Stiff vibrations are the harmonic ones above 1300 cm⁻¹, of the atoms around the reacting bonds alone. Atoms' moments are Hirshfeld's. A slab's gap and edges are those of the whole thin slab at its k-points, surface states and underside included, so they aren't the material's own. Those points omit Γ, so they can overstate even the slab's gap, and serve only to compare states. The dipole is the whole cell's, and is positive where its positive end is on top.", "in_order": [{"state": "the surface before the step", "is": "a minimum", "lengths_Å": {"C113–C102": 1.53}, "stiff_vibrations_per_cm": [1315, 1562, 3020, 3213, 3288], "bonded_neighbours_Å": {"C102": "C113 1.53, C85 1.54, C117 1.54, C86 1.56", "C113": "H145 1.07, H161 1.07, C102 1.53, C98 1.53"}, "bader_charges_e": {"C102": 0.02, "C113": 0.03}, "gap_eV": {"r²SCAN+rVV10": 4.32, "HSE06-D3(BJ)": 4.67}, "band_edges_from_the_vacuum_eV": {"r²SCAN+rVV10": {"highest_filled": -4.59, "lowest_empty": -0.26}, "HSE06-D3(BJ)": {"highest_filled": -5.04, "lowest_empty": -0.37}}, "dipole_e_Å": 0.04}, {"state": "the arriving gas", "is": "an atom of H", "bonded_neighbours_Å": {"H163": "none"}, "bader_charges_e": {"H163": 0.0}, "moments_muB": {"molecule": 1.0, "H163": 1.0}}, {"state": "the path's start", "is": "a minimum", "energy_eV": -0.09, "lengths_Å": {"C113–H163": 3.07, "C113–C102": 1.53}, "stiff_vibrations_per_cm": [1311, 1558, 3027, 3208, 3282], "bonded_neighbours_Å": {"C102": "C113 1.53, C85 1.54, C117 1.54, C86 1.56", "C113": "H145 1.07, H161 1.08, C98 1.53, C102 1.53", "H163": "none"}, "bader_charges_e": {"C102": 0.02, "C113": 0.03, "H163": -0.01}, "moments_muB": {"cell": 1.0, "H163": 0.84}, "gap_eV": {"r²SCAN+rVV10": 1.58, "HSE06-D3(BJ)": 3.24}, "dipole_e_Å": -0.01}, {"state": "the saddle", "is": "a saddle", "energy_eV": 1.29, "lengths_Å": {"C113–H163": 1.4, "C113–C102": 1.84}, "angles_deg": {"C102–C113–H163": 163}, "imaginary_wavenumber_per_cm": 1227, "stiff_vibrations_per_cm": [1318, 1411, 1491, 3012, 3224, 3317], "bonded_neighbours_Å": {"C102": "C85 1.50, C117 1.52, C86 1.53, C113 1.84", "C113": "H145 1.07, H161 1.07, H163 1.40, C98 1.56, C102 1.84", "H163": "C113 1.40"}, "bader_charges_e": {"C102": -0.02, "C113": -0.09, "H163": -0.07}, "moments_muB": {"cell": 1.0, "H163": 0.32, "C102": 0.27}, "gap_eV": {"r²SCAN+rVV10": 1.85, "HSE06-D3(BJ)": 2.38}, "dipole_e_Å": -0.09}, {"state": "the path's end", "is": "a minimum", "energy_eV": -0.14, "lengths_Å": {"C113–H163": 1.09, "C113–C102": 2.6}, "stiff_vibrations_per_cm": [1303, 1402, 1522, 1537, 2994, 3087, 3129, 3203], "bonded_neighbours_Å": {"C102": "C85 1.47, C117 1.49, C86 1.51", "C113": "H145 1.08, H161 1.09, H163 1.09, C98 1.58", "H163": "C113 1.09"}, "bader_charges_e": {"C102": -0.07, "C113": 0.05, "H163": -0.02}, "moments_muB": {"cell": 1.0, "C102": 0.56}, "gap_eV": {"r²SCAN+rVV10": 2.46, "HSE06-D3(BJ)": 3.14}, "dipole_e_Å": 0.01}]}, "structures": {"about": "Positions in Å of the reacting groups and the atoms that hold them, with the vacuum along +z. The minima and saddles are r²SCAN+rVV10's. The slab is periodic in its plane, so two bonded atoms may be printed a cell apart.", "the path's start": "C85 8.76 7.59 11.37; C86 8.82 10.08 11.47; C98 6.29 8.79 12.33; C102 8.80 8.79 12.33; C113 7.55 8.92 13.20; C117 10.06 8.38 13.13; H145 7.55 9.90 13.63; H161 7.54 8.31 14.08; H163 6.18 10.22 15.63", "the saddle": "C85 8.76 7.58 11.36; C86 8.82 10.08 11.47; C98 6.27 8.80 12.39; C102 8.86 8.77 12.28; C113 7.43 9.02 13.41; C117 10.06 8.38 13.11; H145 7.87 9.98 13.56; H161 7.76 8.30 14.14; H163 6.60 9.49 14.43", "the path's end": "C85 8.78 7.58 11.34; C86 8.82 10.07 11.48; C98 6.22 8.84 12.46; C102 8.94 8.76 12.20; C113 6.95 9.13 13.82; C117 10.06 8.36 13.11; H145 8.00 9.38 13.85; H161 6.77 8.34 14.55; H163 6.40 9.98 14.23"}, "run_times": ["search for the lowest product with the learned potential PET-MAD and D3(BJ), 2 runs (162 to 163 atoms): 289 to 291 s each on 16 vCPUs (AMD EPYC, Intel Xeon).", "r²SCAN+rVV10 relaxation, with the learned potential PET-MAD choosing the steps, 10 runs (160 to 163 atoms): 33 to 374 s each on 16 vCPUs (AMD EPYC, Intel Xeon).", "r²SCAN+rVV10 single point, with a search for lower electronic states, 13 runs (160 to 163 atoms): 71 to 459 s each on 16 vCPUs (AMD EPYC, Intel Xeon, Intel Xeon 6975P-C).", "r²SCAN+rVV10 relaxation of a molecule in the DFT code, with the learned potential PET-MAD choosing the steps, 2 runs (1 to 2 atoms): 10 to 36 s each on 8 vCPUs (AMD EPYC).", "r²SCAN+rVV10 single point of a molecule in the DFT code, with a search for lower electronic states, 2 runs (1 to 2 atoms): 17 to 39 s each on 8 vCPUs (AMD EPYC).", "relaxations with the learned potential PET-MAD and D3(BJ) (162 atoms): 203 s on 8 vCPUs (AMD EPYC).", "search for the step's paths with the learned potential PET-MAD and D3(BJ) (163 atoms): 8,016 s on 16 vCPUs (AMD EPYC).", "starts for a second search with the learned potential PET-MAD and D3(BJ) (163 atoms): 262 s on 8 vCPUs (AMD EPYC).", "searches for saddles and their ends with a learned potential, and not DFT (163 atoms): 59 s on one shared H100.", "single points on a second search's paths with the learned potential PET-MAD and D3(BJ) (163 atoms): 42 s on 4 vCPUs (Intel Xeon).", "r²SCAN+rVV10 search for saddles and their ends in the DFT code, with the learned potential PET-MAD choosing the steps (163 atoms): 2,174 s on 16 vCPUs (Intel Xeon).", "first guesses at the step's saddles with the learned potential PET-MAD and D3(BJ) (163 atoms): 362 s on 16 vCPUs (AMD EPYC).", "relaxations with a learned potential, and not DFT (163 atoms): 29 s on one shared H100.", "checks of the proposed structures with the learned potential PET-MAD and D3(BJ) (163 atoms): 35 s on 8 vCPUs (AMD EPYC).", "rev-vdW-DF2 single point of a molecule in the DFT code, with a search for lower electronic states (1 atoms): 11 s on 8 vCPUs (AMD EPYC).", "RPBE single point of a molecule in the DFT code, with a search for lower electronic states (1 atoms): 8 s on 8 vCPUs (AMD EPYC).", "HSE06-D3(BJ) single point of a molecule in the DFT code, with a search for lower electronic states (1 atoms): 8 s on 8 vCPUs (AMD EPYC).", "ωB97M-V single point of a molecule in the DFT code, with a search for lower electronic states (1 atoms): 20 s on 8 vCPUs (AMD EPYC).", "rev-vdW-DF2 single point, with a search for lower electronic states (162 atoms): 70 s on 16 vCPUs (Intel Xeon).", "RPBE single point, with a search for lower electronic states (162 atoms): 76 s on 16 vCPUs (Intel Xeon).", "HSE06-D3(BJ) single point, with a search for lower electronic states (162 atoms): 28 s on one H100.", "ωB97M-V single point, with a search for lower electronic states (162 atoms): 37 s on one H100.", "rev-vdW-DF2 single points on 3 structures in the DFT code, with a search for lower electronic states (163 atoms): 240 s on 16 vCPUs (AMD EPYC).", "RPBE single points on 3 structures in the DFT code, with a search for lower electronic states (163 atoms): 300 s on 16 vCPUs (Intel Xeon).", "HSE06-D3(BJ) single points on 3 structures in the DFT code, with a search for lower electronic states (163 atoms): 71 s on one H100.", "ωB97M-V single points on 3 structures in the DFT code, with a search for lower electronic states (163 atoms): 125 s on one H100.", "r²SCAN+rVV10 force constants by finite differences in the DFT code, 4 runs (162 to 163 atoms): 448 to 2,510 s each on 16 vCPUs (AMD EPYC, Intel Xeon).", "r²SCAN+rVV10 force constants by finite differences in the DFT code (1 atoms): 29 s on 8 vCPUs (AMD EPYC).", "search for open lines to the bond with the learned potential PET-MAD and D3(BJ) (163 atoms): 637 s on 16 vCPUs (AMD EPYC).", "r²SCAN+rVV10 search for a direct attack in the DFT code, with the learned potential PET-MAD choosing the steps, 5 runs (163 atoms): 1,458 to 2,758 s each on 16 vCPUs (AMD EPYC, Intel Xeon).", "search for an intact product with the learned potential PET-MAD and D3(BJ) (163 atoms): 699 s on 16 vCPUs (AMD EPYC).", "single points of a molecule or a capped cluster in HSE06-D3(BJ), ωB97M-V, r²SCAN+rVV10, in a triple-zeta basis, in the DFT code, 5 runs (1 to 21 atoms): 4 to 32 s each on 8 vCPUs (AMD EPYC, Intel Xeon).", "CCSD(T) of a molecule or a capped cluster in a triple-zeta basis, with MP2 in a quadruple-zeta one, in the DFT code, 5 runs (1 to 21 atoms): 3 to 2,246 s each on 8 vCPUs (AMD EPYC, Intel Xeon)."]}